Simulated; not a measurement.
{"material": "β-AlIn₀.₅Ga₀.₅O₃/β-Ga₂O₃ on β-AlIn₀.₅Ga₀.₅O₃(001)", "family": "junctions of β-Ga₂O₃'s alloys", "design": {"substrate": "beta-AlIn0.5Ga0.5O3", "face": "001", "first": "beta-AlIn0.5Ga0.5O3", "second": "beta-Ga2O3"}, "junction": "β-AlIn₀.₅Ga₀.₅O₃/β-Ga₂O₃ on β-AlIn₀.₅Ga₀.₅O₃(001)", "structure": "β-gallia", "substrate": "β-AlIn₀.₅Ga₀.₅O₃", "face": "(001)", "method": {"program": "dft", "version": "0.2.0 for most permittivities and relaxations of superlattices", "settings": "PAW at 520 eV. Each layer is relaxed in r²SCAN as a strained bulk crystal. Its band edges are those of a dielectric-dependent hybrid, which is PBE0 with its share of exact exchange set once to the inverse of the layer's electronic permittivity in r²SCAN. r²SCAN adds the shifts from a finer k-mesh and from spin–orbit coupling. The potentials at the atoms of an r²SCAN superlattice line up the two layers, whose middles are held while the interfaces relax, and the barriers are the mean of its two interfaces'."}, "check_against_measurements": {"summary": "The barrier for electrons was compared with 10 measured junctions of β-(Al,Ga)₂O₃ on β-Ga₂O₃ (Bhuiyan et al., 2020, 2021 and 2023; Wakabayashi et al., 2018), each a valence offset from photoemission plus measured gaps, with up to 52% Al, which was rounded to eighths. Its mean error was 0.07 eV in a value and 0.12 eV in a change between two junctions, but nine of the ten come from one laboratory and are uncertain by 0.15 to 0.2 eV, and four are on (100), which isn't offered here since its calculated value depends by up to 0.2 eV on where the alloy's cell is cut. The barrier for holes, on which the type of alignment rests, failed its check, and the face's effect, alloys with In or more Al, other substrates and the gaps are unchecked.", "properties": {"barrier for electrons": {"bar": "met", "least_change_taken_as_resolved": "0.2 eV"}}, "failed": {"barrier for holes": "an error in a change of 0.133 eV, against a bar of 0.06 and 0.125 for predicting no change"}}, "warnings": "An alloy is one small ordered cell, the interfaces are undoped, and the atoms don't vibrate. Whether a layer could be grown, or would relax its strain, separate or take another structure, is untested.", "definitions": "The barrier for electrons is the second layer's conduction edge less the first's, and that for holes is the first's valence edge less the second's. Of the four methods, the last is the result, and the only one that the check against measurements speaks of. The substrate only sets the lattice in the plane. Strain is positive under tension, against a lattice that in an alloy is interpolated linearly between calculated ones.", "barriers_from_the_first_layer_into_the_second_eV": {"r²SCAN": {"electrons": -0.214, "holes": 0.179}, "HSE06": {"electrons": -0.125, "holes": 0.164}, "dielectric-dependent hybrid": {"electrons": -0.215, "holes": -0.021}, "that hybrid with spin–orbit coupling": {"electrons": -0.215, "holes": -0.022}}, "calculated_alignment": "between straddling and staggered, as one barrier is under 0.1 eV", "layers": [{"material": "β-AlIn₀.₅Ga₀.₅O₃", "is_an_ordered_model_of_an_alloy": true, "strains_along_the_cell_vectors_in_the_plane_percent": [0.0, 0.0], "principal_strains_in_the_plane_percent": [0.0, 0.0], "strain_along_the_growth_percent": 0.45, "mean_bonds_A": {"In–O": 2.138, "Al–O": 1.979, "Al–O in tetrahedra": 1.793, "Ga–O in tetrahedra": 1.835}, "electronic_permittivity_r2scan": 3.44, "share_of_exact_exchange": 0.291, "orbitals_of_the_edges_r2scan": {"valence": {"O 2p": 0.969, "Al 3p": 0.018}, "conduction": {"O 2s": 0.265, "O 2p": 0.128, "In 5s": 0.24, "In 5p": 0.02, "Al 3s": 0.104, "Al 3p": 0.01, "Ga 4s": 0.23}}, "gap_eV": {"r²SCAN": 2.924, "HSE06": 3.997, "dielectric-dependent hybrid": 5.128, "that hybrid with spin–orbit coupling": 5.13}, "structure_before_relaxing_A": {"symbols": ["O", "O", "O", "O", "O", "O", "O", "O", "O", "O", "O", "O", "In", "Al", "In", "Al", "Al", "Ga", "Al", "Ga"], "cell": [[12.395, 0.0, 0.0], [0.0, 3.068, 0.0], [-1.304735, 0.0, 5.67084]], "positions": [[1.901654, 0.0, 0.623792], [8.099154, 1.534, 0.623792], [5.812603, 0.0, 1.457406], [12.010103, 1.534, 1.457406], [9.680496, 0.0, 2.478157], [3.482996, 1.534, 2.478157], [1.409769, 0.0, 3.192683], [7.607269, 1.534, 3.192683], [5.277662, 0.0, 4.213434], [-0.919838, 1.534, 4.213434], [9.188611, 0.0, 5.047048], [2.991111, 1.534, 5.047048], [7.771013, 0.0, 1.780644], [1.573513, 1.534, 1.780644], [3.319252, 0.0, 3.890196], [9.516752, 1.534, 3.890196], [11.011979, 0.0, 1.162522], [4.814479, 1.534, 1.162522], [0.078286, 0.0, 4.508318], [6.275786, 1.534, 4.508318]]}, "structure_after_relaxing_A": {"symbols": ["O", "O", "O", "O", "O", "O", "O", "O", "O", "O", "O", "O", "In", "Al", "In", "Al", "Al", "Ga", "Al", "Ga"], "cell": [[12.395, 0.0, 0.0], [0.0, 3.068, 0.0], [-1.273808, 0.0, 5.696453]], "positions": [[1.668031, -0.0, 0.555368], [8.233712, 1.534, 0.56439], [5.716072, -0.0, 1.467347], [11.962625, 1.534, 1.429863], [9.9173, 0.0, 2.590503], [3.283123, 1.534, 2.269557], [1.203892, -0.0, 3.10595], [7.838069, 1.534, 3.426896], [5.405121, 0.0, 4.229105], [-0.841433, 1.534, 4.26659], [9.453162, 0.0, 5.141085], [2.88748, 1.534, 5.132063], [7.846238, 0.0, 1.899898], [1.398801, 1.534, 1.674781], [3.274954, -0.0, 3.796555], [9.722391, 1.534, 4.021672], [11.095834, 0.0, 1.200036], [4.746323, 1.534, 1.134022], [0.025358, -0.0, 4.496417], [6.37487, 1.534, 4.562431]]}}, {"material": "β-Ga₂O₃", "is_an_ordered_model_of_an_alloy": false, "strains_along_the_cell_vectors_in_the_plane_percent": [1.15, 0.95], "principal_strains_in_the_plane_percent": [0.95, 1.15], "strain_along_the_growth_percent": -0.65, "mean_bonds_A": {"Ga–O": 2.007, "Ga–O in tetrahedra": 1.85}, "electronic_permittivity_r2scan": 3.79, "share_of_exact_exchange": 0.264, "orbitals_of_the_edges_r2scan": {"valence": {"O 2p": 0.986, "Ga 3d": 0.012}, "conduction": {"O 2s": 0.315, "O 2p": 0.009, "Ga 4s": 0.666, "Ga 4p": 0.009}}, "gap_eV": {"r²SCAN": 2.89, "HSE06": 4.035, "dielectric-dependent hybrid": 4.893, "that hybrid with spin–orbit coupling": 4.893}, "structure_before_relaxing_A": {"symbols": ["O", "O", "O", "O", "O", "O", "O", "O", "O", "O", "O", "O", "Ga", "Ga", "Ga", "Ga", "Ga", "Ga", "Ga", "Ga"], "cell": [[12.395, 0.0, 0.0], [0.0, 3.068, 0.0], [-1.377943, 0.0, 5.605754]], "positions": [[1.893601, 0.0, 0.616633], [8.091101, 1.534, 0.616633], [5.793789, 0.0, 1.440679], [11.991289, 1.534, 1.440679], [9.648504, 0.0, 2.449715], [3.451004, 1.534, 2.449715], [1.368553, 0.0, 3.15604], [7.566053, 1.534, 3.15604], [5.223269, 0.0, 4.165075], [-0.974231, 1.534, 4.165075], [9.123456, 0.0, 4.989121], [2.925956, 1.534, 4.989121], [7.748026, 0.0, 1.760207], [1.550526, 1.534, 1.760207], [3.269031, 0.0, 3.845547], [9.466531, 1.534, 3.845547], [10.996972, 0.0, 1.14918], [4.799472, 1.534, 1.14918], [0.020086, 0.0, 4.456575], [6.217586, 1.534, 4.456575]]}, "structure_after_relaxing_A": {"symbols": ["O", "O", "O", "O", "O", "O", "O", "O", "O", "O", "O", "O", "Ga", "Ga", "Ga", "Ga", "Ga", "Ga", "Ga", "Ga"], "cell": [[12.395, 0.0, 0.0], [0.0, 3.068, 0.0], [-1.393051, 0.0, 5.604427]], "positions": [[1.856663, -0.0, 0.606974], [8.054163, 1.534, 0.606974], [5.799307, -0.0, 1.446173], [11.996807, 1.534, 1.446173], [9.632169, -0.0, 2.437164], [3.434669, 1.534, 2.437164], [1.36978, -0.0, 3.167263], [7.56728, 1.534, 3.167263], [5.202642, -0.0, 4.158254], [-0.994858, 1.534, 4.158254], [9.145286, -0.0, 4.997453], [2.947786, 1.534, 4.997453], [7.728033, -0.0, 1.758049], [1.530533, 1.534, 1.758049], [3.273916, -0.0, 3.846378], [9.471416, 1.534, 3.846378], [11.008335, -0.0, 1.166931], [4.810835, 1.534, 1.166931], [-0.006386, -0.0, 4.437496], [6.191114, 1.534, 4.437496]]}}], "superlattice": {"thicknesses_A": {"β-AlIn₀.₅Ga₀.₅O₃": 14.2, "β-Ga₂O₃": 14.0}, "atoms_held": [1, 4, 7, 10, 13, 16, 19, 21, 23, 25, 26, 28, 31, 34, 37, 39, 41, 44, 46, 48, 51, 53, 54, 56, 58, 60, 63, 66, 69, 72, 75, 78, 80, 82, 85, 88, 91, 93, 95, 98], "structure_before_relaxing_A": {"symbols": ["O", "O", "O", "O", "O", "O", "O", "O", "O", "O", "O", "O", "O", "O", "O", "O", "O", "O", "O", "O", "O", "O", "O", "O", "O", "O", "O", "O", "O", "O", "In", "In", "In", "Al", "Al", "Al", "In", "In", "Al", "Al", "Al", "Al", "Al", "Ga", "Ga", "Ga", "Al", "Al", "Ga", "Ga", "O", "O", "O", "O", "O", "O", "O", "O", "O", "O", "O", "O", "O", "O", "O", "O", "O", "O", "O", "O", "O", "O", "O", "O", "O", "O", "O", "O", "O", "O", "Ga", "Ga", "Ga", "Ga", "Ga", "Ga", "Ga", "Ga", "Ga", "Ga", "Ga", "Ga", "Ga", "Ga", "Ga", "Ga", "Ga", "Ga", "Ga", "Ga"], "cell": [[12.395, 0.0, 0.0], [0.0, 3.068, 0.0], [5.727852, 0.0, 28.2522]], "positions": [[1.668031, 0.0, 0.555368], [12.789223, 0.0, 6.251821], [11.515415, 0.0, 11.948274], [8.233712, 1.534, 0.56439], [6.959904, 1.534, 6.260843], [5.686096, 1.534, 11.957296], [5.716072, 0.0, 1.467347], [4.442264, 0.0, 7.1638], [3.168456, 0.0, 12.860253], [11.962625, 1.534, 1.429863], [10.688817, 1.534, 7.126316], [9.415009, 1.534, 12.822769], [9.9173, 0.0, 2.590503], [8.643492, 0.0, 8.286956], [7.369684, 0.0, 13.983409], [3.283123, 1.534, 2.269557], [2.009315, 1.534, 7.96601], [13.130507, 1.534, 13.662463], [1.203892, 0.0, 3.10595], [12.325084, 0.0, 8.802403], [7.838069, 1.534, 3.426896], [6.564261, 1.534, 9.123349], [5.405121, 0.0, 4.229105], [4.131313, 0.0, 9.925558], [11.553567, 1.534, 4.26659], [10.279759, 1.534, 9.963043], [9.453162, 0.0, 5.141085], [8.179354, 0.0, 10.837538], [2.88748, 1.534, 5.132063], [14.008672, 1.534, 10.828516], [7.846238, 0.0, 1.899898], [6.57243, 0.0, 7.596351], [5.298622, 0.0, 13.292804], [1.398801, 1.534, 1.674781], [12.519993, 1.534, 7.371234], [11.246185, 1.534, 13.067687], [3.274954, 0.0, 3.796555], [2.001146, 0.0, 9.493008], [9.722391, 1.534, 4.021672], [8.448583, 1.534, 9.718125], [11.095834, 0.0, 1.200036], [9.822026, 0.0, 6.896489], [8.548218, 0.0, 12.592942], [4.746323, 1.534, 1.134022], [3.472515, 1.534, 6.830475], [14.593707, 1.534, 12.526928], [12.420358, 0.0, 4.496417], [11.14655, 0.0, 10.19287], [6.37487, 1.534, 4.562431], [5.101062, 1.534, 10.258884], [10.370618, 0.0, 17.65032], [8.977566, 0.0, 23.254747], [4.173118, 1.534, 17.65032], [15.175066, 1.534, 23.254747], [14.313262, 0.0, 18.489519], [12.920211, 0.0, 24.093946], [8.115761, 1.534, 18.489519], [6.722711, 1.534, 24.093946], [5.751123, 0.0, 19.48051], [16.753072, 0.0, 25.084937], [11.948624, 1.534, 19.48051], [10.555572, 1.534, 25.084937], [11.276785, 0.0, 14.606182], [9.883734, 0.0, 20.210609], [8.490684, 0.0, 25.815036], [5.079286, 1.534, 14.606182], [16.081234, 1.534, 20.210609], [14.688184, 1.534, 25.815036], [15.109648, 0.0, 15.597173], [13.716596, 0.0, 21.2016], [12.323546, 0.0, 26.806027], [8.912148, 1.534, 15.597173], [7.519096, 1.534, 21.2016], [6.126045, 1.534, 26.806027], [6.657291, 0.0, 16.436372], [5.264241, 0.0, 22.040799], [16.26619, 0.0, 27.645226], [12.854791, 1.534, 16.436372], [11.46174, 1.534, 22.040799], [10.06869, 1.534, 27.645226], [3.846988, 0.0, 18.801395], [14.848936, 0.0, 24.405822], [10.044487, 1.534, 18.801395], [8.651436, 1.534, 24.405822], [13.180922, 0.0, 15.285297], [11.78787, 0.0, 20.889724], [10.394819, 0.0, 26.494151], [6.983421, 1.534, 15.285297], [5.59037, 1.534, 20.889724], [16.592319, 1.534, 26.494151], [7.12729, 0.0, 18.210277], [5.734239, 0.0, 23.814704], [13.32479, 1.534, 18.210277], [11.931738, 1.534, 23.814704], [9.90062, 0.0, 15.876415], [8.507568, 0.0, 21.480842], [7.114518, 0.0, 27.085269], [3.703119, 1.534, 15.876415], [14.705069, 1.534, 21.480842], [13.312018, 1.534, 27.085269]]}, "structure_after_relaxing_A": {"symbols": ["O", "O", "O", "O", "O", "O", "O", "O", "O", "O", "O", "O", "O", "O", "O", "O", "O", "O", "O", "O", "O", "O", "O", "O", "O", "O", "O", "O", "O", "O", "In", "In", "In", "Al", "Al", "Al", "In", "In", "Al", "Al", "Al", "Al", "Al", "Ga", "Ga", "Ga", "Al", "Al", "Ga", "Ga", "O", "O", "O", "O", "O", "O", "O", "O", "O", "O", "O", "O", "O", "O", "O", "O", "O", "O", "O", "O", "O", "O", "O", "O", "O", "O", "O", "O", "O", "O", "Ga", "Ga", "Ga", "Ga", "Ga", "Ga", "Ga", "Ga", "Ga", "Ga", "Ga", "Ga", "Ga", "Ga", "Ga", "Ga", "Ga", "Ga", "Ga", "Ga"], "cell": [[12.395, 0.0, 0.0], [0.0, 3.068, 0.0], [5.727852, 0.0, 28.2522]], "positions": [[1.723058, 0.0, 0.655558], [12.789223, 0.0, 6.251821], [11.55501, 0.0, 11.961094], [8.161161, 1.534, 0.490602], [6.959904, 1.534, 6.260843], [5.685288, 1.534, 11.935622], [5.678967, 0.0, 1.483805], [4.442264, 0.0, 7.1638], [3.106021, 0.0, 12.78149], [11.977827, 1.534, 1.426969], [10.688817, 1.534, 7.126316], [9.453899, 1.534, 12.866511], [9.900905, 0.0, 2.583311], [8.643492, 0.0, 8.286956], [7.300787, 0.0, 13.888875], [3.298875, 1.534, 2.278292], [2.009315, 1.534, 7.96601], [13.148436, 1.534, 13.800446], [1.212851, 0.0, 3.128331], [12.325084, 0.0, 8.802403], [7.826703, 1.534, 3.399678], [6.564261, 1.534, 9.123349], [5.409124, 0.0, 4.251289], [4.131313, 0.0, 9.925558], [11.549378, 1.534, 4.252133], [10.279759, 1.534, 9.963043], [9.453162, 0.0, 5.141085], [8.199845, 0.0, 10.83931], [2.88748, 1.534, 5.132063], [13.955317, 1.534, 10.826145], [7.827855, 0.0, 1.844337], [6.57243, 0.0, 7.596351], [5.192698, 0.0, 13.234829], [1.40963, 1.534, 1.75004], [12.519993, 1.534, 7.371234], [11.317495, 1.534, 13.093565], [3.308575, 0.0, 3.801727], [2.001146, 0.0, 9.493008], [9.703865, 1.534, 4.015456], [8.448583, 1.534, 9.718125], [11.095526, 0.0, 1.226649], [9.822026, 0.0, 6.896489], [8.571016, 0.0, 12.583258], [4.735253, 1.534, 1.087809], [3.472515, 1.534, 6.830475], [14.511644, 1.534, 12.548576], [12.420358, 0.0, 4.496417], [11.159027, 0.0, 10.198234], [6.37487, 1.534, 4.562431], [5.094409, 1.534, 10.24715], [10.397479, 0.0, 17.65698], [8.977566, 0.0, 23.254747], [4.138774, 1.534, 17.64841], [15.175066, 1.534, 23.254747], [14.313262, 0.0, 18.489519], [12.925482, 0.0, 24.11314], [8.115761, 1.534, 18.489519], [6.720831, 1.534, 24.070354], [5.751123, 0.0, 19.48051], [16.760467, 0.0, 25.108381], [11.948624, 1.534, 19.48051], [10.544371, 1.534, 25.063835], [11.198282, 0.0, 14.504583], [9.883734, 0.0, 20.210609], [8.470731, 0.0, 25.803716], [5.073738, 1.534, 14.745032], [16.081234, 1.534, 20.210609], [14.709993, 1.534, 25.825847], [15.032218, 0.0, 15.533719], [13.716596, 0.0, 21.2016], [12.283615, 0.0, 26.808159], [8.958151, 1.534, 15.649049], [7.519096, 1.534, 21.2016], [6.142316, 1.534, 26.777484], [6.705723, 0.0, 16.437331], [5.264241, 0.0, 22.040799], [16.35593, 0.0, 27.752523], [12.812569, 1.534, 16.406286], [11.46174, 1.534, 22.040799], [10.014715, 1.534, 27.586023], [3.846988, 0.0, 18.801395], [14.881193, 0.0, 24.412597], [10.044487, 1.534, 18.801395], [8.62863, 1.534, 24.395943], [13.068428, 0.0, 15.220223], [11.78787, 0.0, 20.889724], [10.367263, 0.0, 26.440621], [7.071193, 1.534, 15.304096], [5.59037, 1.534, 20.889724], [16.603338, 1.534, 26.570135], [7.134726, 0.0, 18.213836], [5.734239, 0.0, 23.814704], [13.310404, 1.534, 18.190479], [11.931738, 1.534, 23.814704], [9.93312, 0.0, 15.877385], [8.507568, 0.0, 21.480842], [7.107425, 0.0, 27.105303], [3.608889, 1.534, 15.902568], [14.705069, 1.534, 21.480842], [13.290706, 1.534, 27.027222]]}}, "run_times": ["r²SCAN relaxation of a strained layer in the DFT code, 2 runs (20 atoms): 26 to 41 s each on 16 vCPUs (Intel Xeon).", "r²SCAN bands and permittivity of a strained layer in the DFT code, 2 runs (20 atoms): 92 to 133 s each on 16 vCPUs (AMD EPYC, Intel Xeon).", "r²SCAN, HSE06, dielectric-dependent hybrid and spin–orbit levels of a strained layer in the DFT code, 2 runs (20 atoms): 95 to 98 s each on 16 vCPUs (AMD EPYC, Intel Xeon).", "r²SCAN relaxation of the superlattice (100 atoms): 144 s on 16 vCPUs (AMD EPYC)."]}